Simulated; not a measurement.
{"series": "In in place of As at the dislocations of AlAs", "what_changes": "the dislocation", "about": "These values are gathered from the members' own records, and the series may have further members that aren't given here. A pair of members is compared in the methods that have both. The methods disagree on it if two put it in opposite orders, each by more than any stated margin, and it's otherwise too close to tell if one is within that margin. Signs are counted likewise. A percentage is null where the mean size is within the margin. Agreement between methods doesn't show that they're right.", "quantities": [{"quantity": "the binding energy at the best place found, with the Fermi level at mid-gap unless a note says otherwise, in eV (positive for attraction)", "methods_and_checks": ["Plane-wave PAW DFT, on periodic arrays of dislocations 1 to 4 nm apart. r²SCAN relaxed the structures, and the other methods are single points. This kind of calculation missed its small check against measurements. In Si, r²SCAN binds neutral O 44% and neutral B 90% more strongly than measured, and neutral Au 53% more weakly, though measurements average over sites. A weaker check of sites, mostly against images of nitride alloys, passed with 9 of 10: in eight cases in GaN, AlN and diamond (four from one experiment) r²SCAN puts the solute on the observed side of the core, as its size alone would, and in GaN it picks the dislocation that gathers more Al, but not the one that gathers more Mg. Binding energies in other hosts, and the charge levels, are unchecked."], "members": [{"member": "90° Shockley partial (Al core; double period)", "note": "Its charge is +1 at the core and 0 in the perfect crystal. Its record lists doubts.", "r²SCAN": 1.93, "HSE06": 2.04, "dielectric-dependent r²SCAN hybrid": 1.98}, {"member": "90° Shockley partial (As core; double period)", "note": "Its charge is −1 at the core and 0 in the perfect crystal. Its record lists doubts.", "r²SCAN": 2.34, "HSE06": 2.26, "dielectric-dependent r²SCAN hybrid": 2.35}, {"member": "30° Shockley partial (Al core)", "r²SCAN": 1.22, "HSE06": 1.27, "dielectric-dependent r²SCAN hybrid": 1.23}, {"member": "30° Shockley partial (As core)", "r²SCAN": 1.77, "HSE06": 1.77, "dielectric-dependent r²SCAN hybrid": 1.77}, {"member": "perfect 60° dislocation (Al core)", "note": "Its record lists doubts.", "r²SCAN": 1.74, "HSE06": 1.78, "dielectric-dependent r²SCAN hybrid": 1.65}, {"member": "perfect 60° dislocation (As core)", "note": "Its charge is +1 at the core and 0 in the perfect crystal. Its record lists doubts.", "r²SCAN": 3.05, "HSE06": 3.16, "dielectric-dependent r²SCAN hybrid": 3.19}], "agreement": {"margin": 0.03, "all methods": {"on_each_member's_sign": {"agree": 6, "disagree": 0}, "on_each_pair's_order": {"agree": 14, "disagree": 0, "too_close_to_tell": 1}}, "HSE06 against r²SCAN": {"on_each_member's_sign": {"agree": 6, "disagree": 0}, "on_each_pair's_order": {"agree": 14, "disagree": 0, "too_close_to_tell": 1}, "mean_difference": 0.0383, "mean_absolute_difference_as_percent_of_the_mean_size": 3.2, "mean_absolute_difference_in_changes_between_members_as_percent_of_their_mean_size": 11.6}, "dielectric-dependent r²SCAN hybrid against r²SCAN": {"on_each_member's_sign": {"agree": 6, "disagree": 0}, "on_each_pair's_order": {"agree": 14, "disagree": 0, "too_close_to_tell": 1}, "mean_difference": 0.02, "mean_absolute_difference_as_percent_of_the_mean_size": 2.5, "mean_absolute_difference_in_changes_between_members_as_percent_of_their_mean_size": 11.7}}}]}